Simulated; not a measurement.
{"formula": "CaLaInSn", "space_group": "F-43m", "property": "relaxed structure and formation energy", "method": {"name": "r²SCAN", "program": "dft", "known_error": "On alloys and other crystals with few anions or none in our tests, it missed measured formation enthalpies by 0.05 eV per atom and volumes by 1.5% on average. Its competing phases and elements may have used any of our builds. Put on one zero, their energies agreed within 0.13 meV per atom in nine of ten, but about one magnetic run in fifty ended in another state."}, "notes": ["A learned potential took the relaxation's first steps, and DFT finished it. No distortion of lower symmetry was looked for, except any that an order of spins or orbitals brings, so the crystal may be unstable against one.", "The values with spin–orbit coupling rest on a further run, with no atom moved. All the others leave it out.", "The hull is built from a list of measured and predicted phases of these elements, in the same method. Most of those were relaxed by a learned potential and then loosely by DFT, which in a few left the potential's cell as it was.", "The states at the Fermi level are averaged over about 0.1 eV.", "Our list of phases has no other structure of this formula, so none was compared.", "r²SCAN puts grey tin, the reference for Sn, about 0.1 eV per atom too far below white tin, the metal (against the real difference in Mehl et al., arXiv:2010.07168). So a metal's formation energy can be about 0.1 eV too high for each Sn atom, as our fit to measured intermetallics also finds, with a wide scatter. That changes its energy above the hull only where elemental Sn is a competing phase."], "values": {"formation_energy_eV_per_atom": -0.661, "energy_above_hull_meV_per_atom": 130, "cohesive_energy_eV_per_atom": 3.58, "band_gap_eV": 0.0, "states_at_fermi_level_per_eV_per_atom": 0.57, "unenhanced_sommerfeld_coefficient_mJ_per_K2_per_mol_of_atoms": 1.34, "density_g_per_cm3": 5.76, "volume_Å3_per_atom": 29.73, "magnetic_order": "none", "formation_energy_with_spin_orbit_eV_per_atom": -0.665, "band_gap_with_spin_orbit_eV": 0.0, "states_at_fermi_level_with_spin_orbit_per_eV_per_atom": 0.57, "dimensions_of_bonding": 3, "is_polar": false, "nearest_neighbours_Å": {"Ca–In": 3.38, "Ca–Sn": 3.38, "La–In": 3.38}, "neighbours": {"Ca": "4 In at 3.38 Å, 4 Sn at 3.38 Å and 6 La at 3.90 Å", "La": "4 In at 3.38 Å, 4 Sn at 3.38 Å and 6 Ca at 3.90 Å", "In": "4 La at 3.38 Å and 4 Ca at 3.38 Å", "Sn": "4 Ca at 3.38 Å and 4 La at 3.38 Å"}, "shortest_distances_of_other_pairs_Å": {"In–Sn": 3.9}, "lowest_mixture_of_other_formulas": [{"formula": "Ca3La2Sn4", "space_group": "P2_1/c", "share_of_atoms": 0.45, "formation_energy_eV_per_atom": -0.892, "structure_is_by_analogy": true}, {"formula": "La3In5", "space_group": "Cmcm", "share_of_atoms": 0.4, "formation_energy_eV_per_atom": -0.686, "structure_is_by_analogy": true}, {"formula": "Ca2Sn", "space_group": "Pnma", "share_of_atoms": 0.15, "formation_energy_eV_per_atom": -0.766, "structure_is_from": "the Materials Project"}], "energy_above_that_mixture_meV_per_atom": 130}, "structure": {"cell": {"a": 7.806}, "sites": [["Ca", "4a", 0, 0, 0], ["La", "4b", 0.5, 0.5, 0.5], ["In", "4c", 0.25, 0.25, 0.25], ["Sn", "4d", 0.75, 0.75, 0.75]], "relaxed_in": "r²SCAN", "before_relaxation": {"source": "a calculated one from the Alexandria database", "space_group": "F-43m", "cell": {"a": 7.814}, "sites": [["Ca", "4a", 0, 0, 0], ["La", "4b", 0.5, 0.5, 0.5], ["In", "4c", 0.25, 0.25, 0.25], ["Sn", "4d", 0.75, 0.75, 0.75]]}}, "notes_on_the_results": {"notes": ["The formation energy is relative to fcc Ca, double hcp La, tetragonal In and grey Sn.", "No lower state came from starting with parallel or opposed spins."]}, "run_times": {"relaxation_and_ground_state": ["The learned potential PET-MAD, first guess at the structure, which DFT may not use (4 atoms): 10 s on 4 vCPUs (Intel Xeon).", "r²SCAN single point, 8 runs: from 4 s (4 atoms, 7×7×7 k-mesh, light settings) to 31 s (8 atoms, 256 k-points, spin-polarised, light settings) on 4 vCPUs (Intel Xeon), summing to 90 s.", "r²SCAN relaxation, 2 runs (4 atoms): 8 s (7×7×7 k-mesh, 4 steps) and 21 s (12×12×12 k-mesh, 3 steps) on 4 vCPUs (Intel Xeon).", "r²SCAN single point with band energies (4 atoms, 7×7×7 k-mesh, bands at 72 k-points): 9 s on 4 vCPUs (Intel Xeon).", "r²SCAN single point with density of states (4 atoms, 11×11×11 k-mesh): 20 s on 4 vCPUs (Intel Xeon).", "r²SCAN+SOC single point with density of states (4 atoms, 11×11×11 k-mesh): 19 s on 16 vCPUs (AMD EPYC).", "Together these used 16 vCPU-minutes."]}}